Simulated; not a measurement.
{"formula": "AcCl3", "space_group": "P6_3/m", "property": "orbital make-up of the electronic states", "method": {"name": "r²SCAN+rVV10, with Löwdin's projections of the states", "program": "our DFT code", "known_error": "In our tests on 61 crystals, our DFT code and VASP agreed within 0.05 eV on a centre and 1 point on a share nine times in ten, but another choice of orbitals often changes a share by 10 to 60% of itself, and typically moves a centre by 0.1 eV, or by 0.3 for an early metal's d and 0.7 for a metal's p."}, "notes": ["Our DFT code projects the states on free atoms' orbitals, made orthogonal by Löwdin's method, and our own script averages over energy, so counts and shares are approximate.", "A shell's centre is the mean energy of the middle 80% of its filled states, over all its element's atoms, and its marks are the means around their 10% and 90% points. Its count includes its share of the bonds, so a formally empty shell has one too.", "Energies are from the valence-band top, and states are counted down to −12 eV, or −17 for Ac 6d and Cl 3p. A shell may have gaps between its marks, so its centre is a mean and needn't be a level. Weight in a distant band can pull a mark far out, and the centre too.", "The shares of the highest filled and the lowest empty state are means over any states that are degenerate with them. Those within 0.3 eV can differ, since a flatter band nearby can outweigh that state.", "The rest of the states lies in shells that aren't named, such as most elements' outer s, or in no orbital, as between the atoms. Most metals' empty p shells aren't projected on, so their neighbours' counts and shares take in part of that weight.", "The d shell of Ac is wide enough to take in part of the neighbours' states, so its weight in the filled states can be too high.", "The f shell of Ac is empty in the free atom, so its count is mixed in from other states, and its weight in the filled states depends much on the projection.", "r²SCAN puts the empty f levels of Ac too low, so their share of the lowest empty states can be too high.", "The values leave out spin–orbit coupling.", "The remaining notes are on the crystal's structure and ground state.", "The gap of a halide in r²SCAN+rVV10 is typically 25 to 35% too narrow, by our tests."], "caution": "The crystal's structure or ground state is in some doubt; see the notes after the results.", "structure": {"cell": {"a": 7.615, "c": 4.553}, "sites": [["Ac", "2c", "1/3", "2/3", 0.25], ["Cl", "6h", 0.3861, 0.0867, 0.25]], "relaxed_in": "r²SCAN+rVV10", "starting_structure": "a measured one from the Crystallography Open Database"}, "values": {"filled_shells": {"Ac 6d": {"electrons_per_atom": 1.6, "centre_eV": null, "lower_mark_eV": null, "upper_mark_eV": -0.9}, "Ac 5f": {"electrons_per_atom": 0.4, "centre_eV": -1.35, "lower_mark_eV": -2.5, "upper_mark_eV": -0.5}, "Cl 3p": {"electrons_per_atom": 5.4, "centre_eV": -1.27, "lower_mark_eV": -2.5, "upper_mark_eV": -0.3}}, "shares_within_0.3_eV_of_the_valence_band_top_percent": {"Cl 3p": 96, "Ac 6d": 1, "Ac 5f": 1, "the rest": 2}, "shares_within_0.3_eV_of_the_conduction_band_bottom_percent": {"Ac 6d": 64, "Ac 5f": 12, "Cl 3p": 8, "the rest": 16}, "shares_of_the_highest_filled_state_percent": {"Cl 3p": 97, "Ac 6d": 1, "the rest": 2}, "shares_of_the_lowest_empty_state_percent": {"Ac 6d": 63, "Ac 5f": 11, "Cl 3p": 7, "the rest": 19}}, "ground_state": {"method": "r²SCAN+rVV10", "program": "our DFT code", "energy_above_hull_meV_per_atom": 0, "magnetic_order": "none"}, "notes_on_the_results": {"notes": ["Part of Ac 6d lies far down, among the s bands, which pull its lower mark down to −13.8 eV, and can pull its centre too, which comes out at −4.26 eV, so neither is given as a value.", "The remaining notes are on the crystal's structure and ground state.", "Learned potentials relaxed some other structures of this formula and put them higher, and DFT didn't calculate them, so one may still be lower."]}, "run_times": {"this_property": ["Our DFT code, r²SCAN+rVV10 single point with density of states (8 atoms, 96 k-points, 972-point k-mesh for the density of states): 13 s on 16 vCPUs (AMD EPYC)."]}}